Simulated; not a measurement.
{"material": "amorphous SiO₂/largely crystalline HfO₂ with an oxide layer of 50% Al and 50% P", "family": "dipole layers between amorphous silica and largely crystalline hafnia", "design": {"dopant": "P", "codopant": "Al", "share": 50}, "added_cations_1e14_per_cm2": {"Al": 3.63, "P": 3.63}, "method": "Learned potentials made this structure. NEP89 quenched the two films, and PET-MAD relaxed them, and then, with every mass set to 25 u, melted the middle of the stack at 5000 K, held it at 3200 K for 4.5 ps, cooled it to 1400 K in 9 ps and then to 100 K, and relaxed it. r²SCAN at 500 eV (PAW, Γ point, dipole correction) then relaxed it for up to 12 steps, towards 0.12 eV/Å. Atoms tagged 0 stayed where the potentials put them, and those tagged 2 moved as one body. The undoped stacks' and crystalline oxides' values were calculated beforehand in the DFT code, with the same PAW files. A threshold shift is the vacuum step of a blank, which is the same stack with a layer of HfO₂, less this stack's. In trials with P alone, no chain of bonds joined the silica to the hafnia in 3 of 16 cells. The shift of such a cell is that of two separate faces with the oxide between them, and not of a bonded gate stack.", "check_against_measurements": "This method missed its check: for six elements, differences between mean shifts were 0.32 V off, where 0.25 was allowed and predicting no change gives 0.44. That supports a large change's direction, and not its size. The other quantities are unchecked. Measured with Al alone, in other stacks: +40 mV for each 10¹⁴/cm² (Suarez-Segovia et al., IEEE Electron Device Letters), and +0.12 V for 0.56 nm of its oxide (Zheng et al., IEEE Transactions on Electron Devices, 2022). No measured shift was compared for P.", "limits": "There is no silicon channel, gate metal or fixed charge, and the layer was put at the interface by hand. The potentials have no explicit long-range electrostatics. PET-MAD's energies favour large dipoles more than r²SCAN's do, so it probably exaggerates differences between layers. The slab's free faces can set its gap. The melt's height is fixed by an assumed volume for each oxide, which the added thickness mostly repeats.", "note": "This is one small glass. Its step scatters from glass to glass by 0.6 to 1.2 V, depending on the layer, so only the mean of many is a prediction. A state's shares are as the DFT code divides it among the atoms, and another division would give other shares.", "zero_of_the_shifts": "The blank only adds HfO₂ to HfO₂, which should shift nothing, yet its vacuum step lies 0.26 ± 0.05 V from that of the stack with no layer, for an unknown cause. So the zero of these shifts is unsure by about that much, and those from the blank were mostly more negative than the measured ones. This layer's mean shift is negative from the blank and positive from the stack with no layer, so the calculation doesn't show which way it moves a threshold.", "threshold_shift_of_all_cells_V": {"mean": -0.025, "standard_error": 0.11, "cells": 124, "mean_from_the_stack_with_no_layer": 0.246}, "r2SCAN": {"vacuum_step_hafnia_less_silica_eV": 0.504, "slab_gap_eV": 2.45, "highest_filled_state_shares": {"O": 0.95, "Si": 0.0, "Hf": 0.04, "P": 0.0, "Al": 0.01}, "lowest_empty_state_shares": {"O": 0.51, "Si": 0.48, "Hf": 0.0, "P": 0.0, "Al": 0.01}, "threshold_shift_V": -2.097, "largest_force_left_eV_per_angstrom": 0.266, "dopants": {"Al": {"effective_coordination_number": 4.17, "oxygen_bond_angstrom": 1.797, "share_of_its_oxygens_on_Si": 0.33, "share_of_its_oxygens_on_Hf": 0.33}, "P": {"effective_coordination_number": 3.97, "oxygen_bond_angstrom": 1.53, "share_of_its_oxygens_on_Si": 0.12, "share_of_its_oxygens_on_Hf": 0.56}}, "Si_O_Si_bridges": 43, "oxygens_on_one_Si": 9, "O_O_bonds": 0}, "structure_from_the_learned_potentials": {"cell_angstrom": [10.5, 10.5, 29.0], "elements": "O O O Si O Si O Si O O O Si Si O Si O Si O O Si O O O Si Si O O O Si Si O Si O Si O Si O Si O Si O O Si O Si O O O O Si O O O O O O O O O O Si O Si O Si O O O O O Si O O O O O Hf O Hf Hf Hf Hf O O O O Hf O O Hf O O Hf O O Hf O O Hf O O O Hf O O O O Hf O Hf Hf O O O Hf O Hf O Hf O Hf O O Hf O O O O O O O O O O Hf Hf O Hf O Hf O O Hf O P O O O O Al O O O Al O O Al O O P O O O O P O P Al", "tags": "000101100101110000010110110111000110101010011011010010101100001101010001111121112211212122222212221121112121221222111212111222212112112122122112111111111111111111111111", "positions_angstrom": [[5.747, 2.725, 7.459], [1.735, 3.892, 5.49], [0.318, 4.396, 7.637], [6.28, 3.134, 8.859], [6.294, 5.914, 7.319], [5.919, 4.225, 14.123], [1.626, 3.588, 9.932], [0.259, 4.372, 6.009], [9.318, 0.576, 5.228], [9.419, 2.955, 14.578], [5.131, 6.697, 5.223], [9.647, 8.389, 10.928], [0.812, 4.824, 9.25], [1.44, 1.24, 11.13], [8.843, 1.992, 5.889], [10.344, 5.91, 5.606], [7.461, 5.685, 8.421], [9.013, 8.357, 5.868], [1.593, 8.544, 7.592], [6.676, 7.906, 10.413], [6.5, 4.325, 5.268], [5.603, 8.813, 9.605], [10.328, 9.656, 11.62], [5.953, 2.95, 5.87], [1.567, 7.779, 9.023], [5.951, 7.528, 11.836], [3.918, 0.04, 8.455], [10.365, 5.224, 10.574], [10.362, 5.787, 12.193], [4.182, 8.935, 8.827], [9.634, 3.344, 5.399], [9.035, 6.769, 6.07], [1.346, 0.962, 8.261], [1.879, 2.794, 11.377], [0.919, 1.508, 14.804], [6.416, 5.857, 5.69], [0.125, 8.072, 9.671], [2.049, 9.017, 6.11], [9.55, 5.194, 15.911], [10.226, 0.905, 8.292], [7.036, 6.456, 9.747], [4.352, 7.884, 7.562], [3.193, 3.701, 6.218], [1.704, 6.161, 8.928], [8.87, 4.466, 14.632], [0.735, 9.336, 5.252], [2.925, 8.384, 9.722], [7.286, 4.382, 14.969], [9.304, 1.963, 7.458], [0.064, 2.273, 13.669], [8.743, 6.346, 7.643], [9.842, 10.011, 7.565], [1.275, 6.027, 12.938], [4.4, 3.028, 5.305], [8.082, 8.69, 10.524], [3.531, 5.275, 6.699], [5.569, 2.749, 10.144], [6.143, 3.401, 12.77], [7.236, 1.981, 5.554], [2.794, 10.474, 6.217], [9.833, 9.723, 5.965], [7.792, 6.409, 5.115], [10.415, 0.713, 11.276], [9.731, 1.411, 12.552], [3.943, 6.858, 6.325], [9.705, 0.999, 9.821], [7.516, 4.09, 8.738], [9.625, 7.22, 11.997], [2.828, 7.73, 5.512], [3.059, 2.506, 7.34], [2.815, 0.906, 7.57], [4.738, 5.355, 11.37], [4.116, 1.25, 15.634], [4.636, 3.694, 14.896], [7.31, 2.656, 18.251], [10.494, 7.272, 17.984], [0.47, 5.575, 23.455], [5.514, 5.446, 19.855], [9.044, 3.907, 18.458], [0.638, 1.672, 19.404], [2.222, 8.239, 22.35], [7.469, 5.576, 23.455], [0.425, 4.728, 18.366], [2.362, 0.079, 19.922], [7.471, 6.828, 21.871], [5.653, 0.235, 19.859], [9.22, 8.239, 22.353], [4.24, 2.764, 18.102], [7.468, 4.104, 22.067], [5.717, 2.988, 22.357], [0.469, 9.354, 22.067], [9.218, 4.428, 23.882], [7.471, 0.323, 23.461], [7.468, 1.577, 21.879], [9.229, 7.933, 20.172], [0.47, 0.322, 23.461], [5.724, 9.676, 23.882], [2.22, 4.426, 23.884], [3.338, 3.039, 16.301], [2.286, 2.608, 20.222], [7.472, 9.357, 22.064], [5.945, 7.972, 20.183], [7.498, 6.647, 19.689], [1.292, 7.458, 15.352], [5.715, 1.62, 23.833], [10.443, 9.991, 16.533], [2.218, 6.868, 23.822], [0.382, 6.313, 19.807], [5.72, 6.871, 23.824], [3.968, 5.575, 23.453], [5.813, 4.007, 18.517], [3.966, 4.102, 22.064], [9.218, 9.674, 23.885], [9.221, 1.618, 23.833], [0.789, 5.785, 16.667], [1.828, 1.692, 17.52], [5.902, 9.191, 18.413], [2.217, 1.616, 23.835], [9.377, 9.065, 18.347], [5.717, 4.43, 23.879], [3.96, 1.495, 19.656], [7.46, 5.176, 18.166], [2.745, 6.481, 17.69], [2.218, 2.985, 22.36], [0.469, 6.827, 21.869], [3.97, 6.828, 21.869], [2.222, 9.673, 23.88], [9.123, 5.318, 20.052], [9.222, 6.869, 23.827], [10.187, 10.472, 19.462], [1.731, 9.128, 17.982], [0.469, 1.575, 21.878], [2.262, 5.597, 20.151], [1.928, 4.379, 15.887], [9.218, 2.987, 22.358], [3.868, 6.585, 19.791], [3.967, 1.576, 21.877], [5.722, 8.239, 22.35], [9.928, 2.215, 17.646], [3.972, 0.323, 23.46], [3.974, 9.355, 22.066], [9.264, 2.619, 20.109], [7.372, 1.34, 19.753], [0.47, 4.102, 22.067], [2.432, 9.191, 19.284], [3.738, 6.582, 15.36], [7.596, 7.948, 18.139], [3.697, 7.147, 12.854], [4.542, 4.915, 17.076], [4.927, 3.567, 11.588], [0.973, 3.25, 12.681], [7.701, 10.345, 18.465], [4.111, 0.148, 17.904], [2.416, 6.763, 14.078], [9.272, 5.065, 13.172], [3.026, 9.558, 15.799], [0.414, 1.271, 16.489], [5.523, 9.665, 16.312], [5.049, 7.25, 17.548], [4.973, 6.452, 12.422], [3.399, 2.883, 11.767], [5.697, 5.835, 13.629], [3.86, 8.644, 19.255], [1.806, 8.124, 20.214], [4.19, 10.417, 16.356], [5.695, 2.742, 20.22], [4.039, 6.373, 16.827], [1.416, 8.999, 16.251]]}, "structure_after_r2SCAN": {"cell_angstrom": [10.5, 10.5, 29.0], "elements": "O O O Si O Si O Si O O O Si Si O Si O Si O O Si O O O Si Si O O O Si Si O Si O Si O Si O Si O Si O O Si O Si O O O O Si O O O O O O O O O O Si O Si O Si O O O O O Si O O O O O Hf O Hf Hf Hf Hf O O O O Hf O O Hf O O Hf O O Hf O O Hf O O O Hf O O O O Hf O Hf Hf O O O Hf O Hf O Hf O Hf O O Hf O O O O O O O O O O Hf Hf O Hf O Hf O O Hf O P O O O O Al O O O Al O O Al O O P O O O O P O P Al", "tags": "000101100101110000010110110111000110101010011011010010101100001101010001111121112211212122222212221121112121221222111212111222212112112122122112111111111111111111111111", "positions_angstrom": [[5.747, 2.725, 7.459], [1.735, 3.892, 5.49], [0.318, 4.396, 7.637], [6.326, 3.075, 8.86], [6.294, 5.914, 7.319], [5.985, 4.295, 13.921], [1.666, 3.623, 9.809], [0.259, 4.372, 6.009], [9.318, 0.576, 5.228], [9.426, 3.002, 14.405], [5.131, 6.697, 5.223], [9.622, 8.435, 10.843], [0.804, 4.849, 9.193], [1.516, 1.27, 11.063], [8.843, 1.992, 5.889], [10.344, 5.91, 5.606], [7.461, 5.685, 8.421], [9.013, 8.357, 5.868], [1.593, 8.544, 7.592], [6.707, 7.997, 10.314], [6.5, 4.325, 5.268], [5.662, 8.9, 9.473], [10.4, 9.639, 11.555], [5.953, 2.95, 5.87], [1.583, 7.787, 9.024], [5.859, 7.602, 11.647], [3.918, 0.04, 8.455], [10.254, 5.204, 10.411], [10.263, 5.813, 12.011], [4.191, 8.948, 8.811], [9.634, 3.344, 5.399], [9.035, 6.769, 6.07], [1.346, 0.962, 8.261], [1.916, 2.852, 11.24], [1.203, 1.984, 14.615], [6.416, 5.857, 5.69], [0.122, 8.091, 9.61], [2.049, 9.017, 6.11], [9.571, 5.224, 15.755], [10.226, 0.905, 8.292], [7.104, 6.54, 9.7], [4.352, 7.884, 7.562], [3.193, 3.701, 6.218], [1.714, 6.177, 8.906], [8.854, 4.503, 14.489], [0.735, 9.336, 5.252], [2.944, 8.393, 9.715], [7.286, 4.409, 14.867], [9.304, 1.963, 7.458], [0.134, 2.449, 13.494], [8.743, 6.346, 7.643], [9.842, 10.011, 7.565], [1.182, 6.11, 12.647], [4.4, 3.028, 5.305], [8.083, 8.839, 10.422], [3.531, 5.275, 6.699], [5.635, 2.558, 10.11], [6.263, 3.352, 12.655], [7.236, 1.981, 5.554], [2.794, 10.474, 6.217], [9.833, 9.723, 5.965], [7.792, 6.409, 5.115], [10.511, 0.701, 11.248], [9.861, 1.374, 12.546], [3.943, 6.858, 6.325], [9.737, 1.001, 9.824], [7.516, 4.09, 8.738], [9.438, 7.204, 11.81], [2.828, 7.73, 5.512], [3.059, 2.506, 7.34], [2.815, 0.906, 7.57], [5.002, 5.248, 11.084], [4.116, 1.556, 15.161], [4.575, 3.953, 14.541], [7.392, 3.019, 17.77], [10.548, 7.599, 17.502], [0.525, 5.935, 22.976], [5.592, 5.788, 19.391], [9.115, 4.287, 17.958], [0.635, 2.03, 19.108], [2.276, 8.6, 21.871], [7.524, 5.936, 22.976], [0.575, 5.034, 17.96], [2.39, 0.442, 19.466], [7.525, 7.188, 21.392], [5.686, 0.612, 19.361], [9.274, 8.599, 21.874], [4.304, 3.087, 17.536], [7.522, 4.464, 21.588], [5.771, 3.348, 21.878], [0.523, 9.714, 21.588], [9.273, 4.788, 23.403], [7.526, 0.683, 22.982], [7.522, 1.937, 21.4], [9.278, 8.288, 19.688], [0.524, 0.682, 22.982], [5.779, 10.036, 23.403], [2.274, 4.786, 23.405], [3.208, 3.253, 15.843], [2.353, 2.976, 19.756], [7.527, 9.717, 21.585], [5.997, 8.327, 19.708], [7.542, 6.984, 19.212], [1.321, 7.667, 14.95], [5.769, 1.98, 23.354], [10.514, 10.293, 16.057], [2.272, 7.228, 23.343], [0.472, 6.664, 19.374], [5.774, 7.231, 23.346], [4.023, 5.936, 22.974], [5.87, 4.355, 18.026], [4.021, 4.462, 21.586], [9.272, 10.034, 23.406], [9.276, 1.978, 23.354], [0.84, 6.111, 16.303], [1.924, 2.065, 17.144], [5.933, 9.56, 17.961], [2.271, 1.976, 23.356], [9.399, 9.395, 17.899], [5.771, 4.79, 23.4], [3.984, 1.86, 19.144], [7.506, 5.535, 17.699], [2.78, 6.827, 17.236], [2.272, 3.345, 21.881], [0.524, 7.187, 21.39], [4.024, 7.188, 21.39], [2.276, 10.034, 23.401], [9.196, 5.676, 19.541], [9.276, 7.229, 23.348], [10.225, 10.811, 18.992], [1.801, 9.48, 17.506], [0.524, 1.936, 21.399], [2.347, 5.981, 19.703], [2.099, 4.999, 15.149], [9.272, 3.348, 21.88], [3.968, 6.944, 19.326], [4.021, 1.937, 21.398], [5.777, 8.6, 21.872], [10.015, 2.523, 17.292], [4.026, 0.683, 22.981], [4.029, 9.716, 21.587], [9.294, 2.979, 19.681], [7.42, 1.708, 19.274], [0.524, 4.462, 21.588], [2.454, 9.55, 18.834], [3.888, 7.035, 14.965], [7.643, 8.291, 17.661], [3.648, 6.794, 12.522], [4.619, 5.317, 16.66], [5.014, 3.485, 11.503], [0.894, 3.405, 12.396], [7.741, 10.692, 18.008], [4.128, 0.451, 17.416], [2.422, 6.53, 13.896], [9.201, 5.093, 13.023], [3.032, 9.878, 15.308], [0.499, 1.532, 16.211], [5.544, 9.981, 15.811], [5.07, 7.637, 17.204], [5.037, 6.363, 12.158], [3.416, 2.969, 11.687], [5.886, 5.873, 13.342], [3.884, 9.014, 18.874], [1.773, 8.508, 19.74], [4.204, 10.708, 15.872], [5.733, 3.097, 19.713], [4.112, 6.752, 16.416], [1.467, 9.234, 15.792]]}, "run_times": ["melt and quench of 2 cells with the learned potential PET-MAD, 64 runs (168 atoms): 2,604 to 7,128 s each on 4 vCPUs (AMD EPYC, Intel Xeon).", "r²SCAN relaxation, 127 runs (168 atoms): 114 to 1,436 s each on 16 vCPUs (AMD EPYC, Intel Xeon).", "HSE06 single point, 4 runs (168 atoms): 409 to 771 s each on 16 vCPUs (AMD EPYC, Intel Xeon)."]}